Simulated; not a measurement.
{"formula": "Cu5Zn4Al", "space_group": "P4/mmm", "property": "orbital make-up of the electronic states", "method": {"name": "r²SCAN, with Löwdin's projections of the states", "program": "our DFT code", "known_error": "In our tests on 61 crystals, our DFT code and VASP agreed within 0.05 eV on a centre and 1 point on a share nine times in ten, but another choice of orbitals often changes a share by 10 to 60% of itself, and typically moves a centre by 0.1 eV, or by 0.3 for an early metal's d and 0.7 for a metal's p."}, "notes": ["Our DFT code projects the states on free atoms' orbitals, made orthogonal by Löwdin's method, and our own script averages over energy, so counts and shares are approximate.", "A shell's centre is the mean energy of the middle 80% of its filled states, over all its element's atoms, and its marks are the means around their 10% and 90% points. Its count includes its share of the bonds, so a formally empty shell has one too.", "In our tests against measurement (in arXiv:1505.05245 and arXiv:2007.11150), r²SCAN put the d states of Zn and Cd 1.6 to 3.2 eV too high.", "Energies are from the Fermi level, and states are counted down to −12 eV, or −17 for Zn 3d and Al 3p. A shell may have gaps between its marks, so its centre is a mean and needn't be a level. Weight in a distant band can pull a mark far out, and the centre too.", "Densities of states are of both spins, and are converged to about 5%, except beside narrow peaks and in dips. Those at the Fermi level are averaged over about 0.1 eV, so beside a steep edge they take in its tail."], "caution": "Some of these results are doubtful; see the notes after them.", "values": {"filled_shells": {"Cu 3d": {"electrons_per_atom": 9.8, "centre_eV": -3.64, "lower_mark_eV": -4.9, "upper_mark_eV": -2.7}, "Zn 3d": {"electrons_per_atom": 10.0, "centre_eV": -7.78, "lower_mark_eV": -8.2, "upper_mark_eV": -7.1}, "Al 3p": {"electrons_per_atom": 2.8, "centre_eV": -4.57, "lower_mark_eV": -8.8, "upper_mark_eV": -1.0}}, "states_at_the_fermi_level_per_eV_per_atom": 0.22, "mean_states_per_eV_per_atom_in_ranges_from_the_fermi_level": {"−1.5 to 0 eV": 0.27, "−0.3 to 0 eV": 0.23, "0 to 0.3 eV": 0.21, "0 to 1.5 eV": 0.18}, "shares_at_the_fermi_level_percent": {"Cu 3d": 14, "Al 3p": 11, "Zn 3d": 1, "the rest": 74}, "states_at_the_fermi_level_per_eV_per_atom_of_its_element": {"Cu 3d": 0.062, "Zn 3d": 0.006, "Al 3p": 0.23}}, "structure": {"cell": {"a": 2.927, "c": 14.605}, "sites": [["Cu", "1a", 0, 0, 0], ["Cu", "2g", 0, 0, 0.1991], ["Cu", "2g", 0, 0, 0.3993], ["Zn", "2h", 0.5, 0.5, 0.0994], ["Zn", "2h", 0.5, 0.5, 0.2981], ["Al", "1d", 0.5, 0.5, 0.5]], "relaxed_in": "r²SCAN", "starting_structure": "a calculated one from the Alexandria database"}, "ground_state": {"method": "r²SCAN", "program": "our DFT code", "energy_above_hull_meV_per_atom": 20, "magnetic_order": "none"}, "notes_on_the_results": {"notes": ["Within 1.5 eV of the Fermi level the density of states, per eV and atom and averaged over about 0.1 eV, is highest (0.35) at the lower end of that range. Within 1.5 eV of the Fermi level it is lowest (0.15) at +1.35 eV.", "The rest of the states lies in shells that aren't named, such as most elements' outer s, or in no orbital, as between the atoms. At the Fermi level it is so large that the named shells are a poor description. Most metals' empty p shells aren't projected on, so their neighbours' counts and shares take in part of that weight."]}, "run_times": {"this_property": ["Our DFT code, r²SCAN single point with density of states (10 atoms, 432 k-points, 2,420-point k-mesh for the density of states): 15 s on 16 vCPUs (AMD EPYC)."]}}